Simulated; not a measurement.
{"formula": "Cu2SnF8", "space_group": "C2/m", "property": "altermagnetism and spin splitting", "method": {"name": "r²SCAN+U (U = 3 eV on Cu)", "program": "dft", "known_error": "Its classing of a given order agreed with a second analysis for all 137 antiferromagnets in our tests, so it is as sure as the calculated order and structure."}, "notes": ["These values belong to the calculated collinear order, which may well not be the real one, and another order would have others.", "The values leave out spin–orbit coupling.", "The remaining notes are on the crystal's structure and ground state.", "In our tests on five chlorides and bromides, the gap in r²SCAN with a U was up to 1.5 eV too narrow. We have tested no fluoride, whose gap may be several eV too narrow.", "r²SCAN+U can choose the wrong magnetic order, or give one to a crystal that really has none."], "values": {"is_altermagnet": false, "largest_spin_moment_within_a_sphere_μB": 0.81}, "structure": {"cell": {"a": 8.889, "b": 6.815, "c": 4.511, "beta": 92.41}, "sites": [["Cu", "4i", 0.3837, 0, 0.7396], ["Sn", "2a", 0, 0, 0], ["F", "4i", 0.17, 0, 0.7282], ["F", "4i", 0.4075, 0, 0.2514], ["F", "8j", 0.1093, 0.2045, 0.2298]], "relaxed_in": "r²SCAN+U (U = 3 eV on Cu)", "starting_structure": "a calculated one from the Alexandria database"}, "ground_state": {"method": "r²SCAN+U", "program": "dft", "energy_above_hull_meV_per_atom": 47, "magnetic_order": "antiferromagnetic"}, "notes_on_the_results": {"notes": ["In the calculated order, spins are parallel out to 4.51 Å, and opposed in all of the Cu–Cu pairs at 4.64 Å and in all at 4.82 Å. The real crystal's pattern can be another.", "It isn't an altermagnet, since a translation takes one spin's atoms to the other's, which makes the two spins' bands the same at every k-point. None of the orders that were searched is one."]}}